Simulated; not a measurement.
{"formula": "TlAlI4", "space_group": "P2_1/c", "property": "surface energy and band edges", "of": {"face": "(0 0 1)", "termination": "I, with I at 0.92 Å and TlAl at 1.73 Å beneath it as cut"}, "method": {"name": "r²SCAN+rVV10 on a slab", "program": "dft"}, "notes": ["The cut breaks 3.2 Tl–I (3.52 Å) bonds per nm², besides 3.2 Tl–I (4.06 Å) contacts, for the two new faces together.", "The slab is bare and stoichiometric. A learned potential (PET-OMat) chose its cut and starting positions, from which r²SCAN+rVV10 relaxed it, with its middle held.", "The values leave out spin–orbit coupling.", "The remaining notes are on the crystal's structure and ground state.", "Without spin–orbit coupling, the gap in r²SCAN+rVV10 of a halide of Tl or Pb is typically about 10% too narrow.", "With spin–orbit coupling a gap in r²SCAN+rVV10 is usually too narrow, so it needn't be nearer the real one than the gap without."], "caution": "Some of these results are doubtful; see the notes after them.", "structure": {"cell": {"a": 8.001, "b": 7.812, "c": 15.948, "beta": 96.38}, "sites": [["Tl", "4e", 0.2432, 0.008, 0.1399], ["Al", "4e", 0.2554, 0.1414, 0.8607], ["I", "4e", 0.0783, 0.2336, 0.4695], ["I", "4e", 0.0723, 0.1065, 0.7201], ["I", "4e", 0.3604, 0.6528, 0.4117], ["I", "4e", 0.4913, 0.1478, 0.3392]], "relaxed_in": "r²SCAN+rVV10", "starting_structure": "a calculated one from the Materials Project", "slab": {"atoms": 48, "thickness_A": 31.7, "surface_cell": {"a": 8.0, "b": 7.81, "gamma": 90.0}}}, "values": {"surface_energy_J_per_m2": null, "ionisation_energy_eV": null, "electron_affinity_eV": null}, "ground_state": {"method": "r²SCAN+rVV10", "program": "dft", "energy_above_hull_meV_per_atom": 0, "magnetic_order": "none"}, "notes_on_the_results": {"notes": ["More than 3.5 Å below the face, neighbouring atoms move 0.5 Å against each other as the slab relaxes, so it may no longer be a piece of this crystal. So its figures are unreliable, and none is given as a value.", "The remaining notes are on the crystal's structure and ground state.", "The ground state's band edges weren't searched for again with spin–orbit coupling, so its gap with that may be too wide."], "on_the_method": {"known_error": "None applies, since it gives no value."}}, "run_times": {"this_property": ["The learned potential PET-OMat, first guess at the structure, which DFT may not use (24 atoms): 10 s on 4 vCPUs (AMD EPYC).", "The learned potential PET-OMat, screening and relaxations of candidate slabs, 3 runs (at most 128 atoms): from 63 s (1 face) to 6.7 min (14 faces) on 16 vCPUs, summing to 9.8 min.", "r²SCAN+rVV10 relaxation in a fixed cell, 8 runs (cell with vacuum): from 27 s (24 atoms, 6 k-points, 6 steps) to 4.1 min (72 atoms, 6 k-points, 10 steps) on 16 vCPUs, summing to 16 min.", "r²SCAN+rVV10 single point, 13 runs: from 7 s (24 atoms, 9 k-points, cell with vacuum) to 69 s (48 atoms, 6 k-points, cell with vacuum) on 16 vCPUs, summing to 5.8 min.", "r²SCAN+rVV10 single point (24 atoms, 4 k-points, cell with vacuum): 38 s on 4 vCPUs (Intel Xeon).", "r²SCAN+rVV10 single point with band energies, 4 runs (cell with vacuum): from 48 s (48 atoms, 9 k-points, bands at 20 k-points) to 3.8 min (72 atoms, 6 k-points, bands at 17 k-points) on 16 vCPUs, summing to 9.4 min.", "r²SCAN+rVV10 single point with band energies, 2 runs (24 atoms, bands at 1 k-point): 23 s (9 k-points) and 25 s (8 k-points) on 4 vCPUs (Intel Xeon).", "HSE06 single point with band energies (24 atoms, 9 k-points, bands at 4 k-points): 79 s on 32 vCPUs (Intel Xeon).", "HSE06 single point, 3 runs (cell with vacuum): from 49 s (24 atoms, 4 k-points) to 2.5 min (48 atoms, 2 k-points) on 16 vCPUs (Intel Xeon), summing to 5.0 min.", "Together these used 13 vCPU-hours.", "These runs were for 4 cuts of its faces together."]}}